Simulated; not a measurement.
{"formula": "Ba2Zn5Ga3", "space_group": "P-4m2", "property": "optical response and colour of a metal", "method": {"name": "r²SCAN", "program": "dft", "known_error": "In our tests on 21 metals, its reflectance near 633 nm missed the measured one by 4 percentage points in the median, but by 19 to 28 in copper, TiN and AuAl₂, and in an earlier test by 38 in VN."}, "notes": ["The spectrum is that of independent particles, without local fields or spin–orbit coupling. The free electrons' damping isn't calculated, but taken as 0.1 eV. The transitions between bands are smeared by 0.1 eV, and their lifetimes, which would smooth peaks and dips, are left out.", "A reflectance is a flat surface's at normal incidence, and the colour is that of its mirror reflection in daylight. They and ε are means over polarisations. The film is free-standing and has that mean ε, and the sunlight is AM1.5G. The sphere is far smaller than the wavelength, and a value for a range is a mean over photon energy.", "The lowest plasmon is taken as the first energy at which ε₁ rises through zero with an ε₂ under 2, or under 5 if that zero is sharp. The strongest peak of energy loss can lie far higher. Over 8 eV ε₁ often grazes zero, so the plasmon can be many eV wide, and another zero could have counted. Its energy hasn't been tested against measurement."], "structure": {"cell": {"a": 4.501, "c": 10.814}, "sites": [["Ba", "2g", 0, 0.5, 0.2484], ["Zn", "1a", 0, 0, 0], ["Zn", "1b", 0.5, 0.5, 0], ["Zn", "1c", 0.5, 0.5, 0.5], ["Zn", "2g", 0, 0.5, 0.8806], ["Ga", "1d", 0, 0, 0.5], ["Ga", "2g", 0, 0.5, 0.6324]], "relaxed_in": "r²SCAN", "starting_structure": "a calculated one from the Alexandria database"}, "values": {"unscreened_plasma_energy_of_free_electrons_eV": 4.5, "least_unscreened_plasma_energy_over_polarisations_eV": 3.68, "polarisation_of_plasmon_and_onset": "across c", "lowest_plasmon_eV": 11.05, "interband_onset_eV": null, "reflectance_percent": {"450 nm": 57, "550 nm": 57, "633 nm": 59, "650 nm": 60}, "permittivity_at_633_nm": {"ε1": -4.7, "ε2": 23}, "interband_ε2": {"0.5 eV": 85, "0.75 eV": 43, "1 eV": 28, "1.25 eV": 20, "1.5 eV": 21, "2 eV": 22, "3 eV": 12, "5 eV": 5.1}, "plasmonic_quality_−ε1/ε2_at_633_nm": 0.21, "colour_CIELAB": {"L*": 80, "a*": 1, "b*": 0, "C*": 1}, "sunlight_absorbed_by_an_opaque_piece_percent": 37, "daylight_through_a_10_nm_film_percent": 23, "width_of_hyperbolic_range_eV": 0.0, "absorption_of_a_small_sphere_in_water_um2_per_um3": {"400 to 700 nm": 17, "700 to 1350 nm": 5.7}, "mean_interband_ε2_from_800_to_2500_nm": 35}, "ground_state": {"method": "r²SCAN", "program": "dft", "energy_above_hull_meV_per_atom": 59, "magnetic_order": "none"}, "notes_on_the_results": {"notes": ["The free electrons' plasma energy is 4.50 eV (4.9 across c and 3.7 along c). The plasmon is given for light polarised across c, where the crystal conducts best. That polarisation's ε₁ first rises through zero at 1.37 eV, but with an ε₂ of 20 that is too damped to count as a plasmon. The lowest zero that is sharp, or has little loss, is the plasmon at 11.05 eV.", "For light polarised across c, the ε₂ of the transitions between bands is already over 1 at 0.3 eV, the lowest energy that is looked at, so no onset is given. A clear window, in which it stays under 1 just above the plasmon, is looked for only where the plasmon lies under 5 eV.", "At 633 nm, by axis, ε is −5.3 + 29i across c and −3.6 + 8.7i along c. Depending on the polarisation, it reflects 63% across c and 51% along c, a contrast of 12 points.", "The absorption of a small sphere of it in water has no strong, clear peak between 0.5 and 5 eV, but rises to 106 μm² per μm³ by 5 eV. The sphere's plasmon needs ε₁ near −3.5 and a small ε₂.", "From 1.37 eV to 1.83 eV, ε₁ is negative for one polarisation and positive for another, and that is the widest of several such stretches. But to count as hyperbolic it has to be larger in size than ε₂ in both, and no such range is 0.05 eV wide. Within that stretch it comes nearest at 1.72 eV, where ε is 3.7 + 27i across c and −11 + 12i along c."]}, "run_times": {"this_property": ["r²SCAN single point with independent-particle optics (10 atoms, 256 k-points, 128-point k-mesh for the optics, 135 bands, k·p interpolation between the k-points): 1.8 min on 4 vCPUs (AMD EPYC)."]}}